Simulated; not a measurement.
{"formula": "Bi3Se4", "space_group": "R-3m", "property": "dilute substitutional solute", "of": {"solute": "Ir"}, "method": {"name": "r²SCAN+rVV10 supercell, relaxed in a fixed cell and corrected for its strain", "program": "dft", "known_error": "In pure non-magnetic metals, plain r²SCAN missed 22 measured heats of solution by 0.13 eV on average and up to 0.5, 32 changes of volume by 0.6 Å³ and up to 3.8, with transition metals' the worst, and 18 bindings with a vacancy by 0.07 eV and up to 0.2, and all three heats at saturation were 0.3 to 0.7 eV too high; no compound was checked."}, "notes": ["One atom of Ir took the place of one of Se or Bi in a supercell of 49 atoms that repeats every 11.4 Å, and the atoms were relaxed in the fixed cell. Each of four unlike sites was calculated.", "An element's sites are numbered in the order in which the structure lists them.", "The values leave out spin–orbit coupling."], "values": {"heat_of_solution_from_its_element_eV": null, "heat_of_solution_at_saturation_eV": null, "change_of_volume_Å3_per_solute_atom": null}, "structure": {"cell": {"a": 4.325, "c": 37.706}, "sites": [["Bi", "3a", 0, 0, 0], ["Bi", "6c", 0, 0, 0.4281], ["Se", "6c", 0, 0, 0.1313], ["Se", "6c", 0, 0, 0.2905]], "relaxed_in": "r²SCAN+rVV10", "starting_structure": "a calculated one from the Materials Project"}, "ground_state": {"method": "r²SCAN+rVV10", "program": "dft", "energy_above_hull_meV_per_atom": 76, "magnetic_order": "none"}, "notes_on_the_results": {"notes": ["With the Ir on Se2, a check fails. It seems to shift the Fermi level of so small a supercell, which can make its energy far too high. So the numbers below are only as calculated, and none counts as a value.", "Its heat of solution on Se2 is −1.90 eV, counted from fcc Ir (space group Fm-3m), so dissolving it gives off heat. By these energies the host lies above a mixture of other phases, and so can't grow in equilibrium. The conditions that those would set stand in for its growth, with a chemical potential, counted from the element at 0 K, of −0.73 eV for Se. The heat would be 0.01 eV on Se1, 1.10 eV on Bi1 and 1.21 eV on Bi2. At saturation the heat on Se2 is −1.63 eV, with chemical potentials, counted from the elements at 0 K, of −0.27 eV for Ir and −0.73 eV for Se, in equilibrium with elemental Bi, solid Bi₂Se₃ from the Materials Project and solid BiIrSe from the Materials Project. With little or no cost even then, it may dissolve far beyond the dilute limit, or form a compound that isn't listed. The host lies 76 meV per atom above its competing phases of other formulas, and is taken as level with them for the chemical potentials, which is a convention: setting them by the host and some of those phases could move a heat by many times that much.", "With the Ir on Se2, relaxing moves the nearest atoms: 6 Bi by 0.38 Å inwards on average. The Ir ends 0.15 Å off the site, and as nearest neighbours has 6 Bi at 2.63 to 2.73 Å. By the cell's stress and the host's bulk modulus, each atom of Ir would shrink the crystal by 18.2 Å³, or 63% of a mean atom's volume. For the fixed cell's strain, 0.03 eV has been taken off its energy there. For a large misfit, larger cells changed the heats by up to 0.2 eV in our three tests, and may change them by more. One Se lies 7.4 Å away, about as far as the supercell reaches, yet its bond to one Bi, which is 6.8 Å from the defect, goes from 2.85 to 2.97 Å. So the distortion may be that of the defect and its copies together, and a lone one's may differ. The Ir has next to no moment.", "On Se1 the Ir would change the volume by −31.2 Å³, ends 0.60 Å off the site, and has 3 Se at 2.67 Å and 3 Bi at 2.70 Å. On Bi1 it would change the volume by −18.2 Å³, and has 6 Se at 2.54 Å. On Bi2 it would change the volume by −25.6 Å³, and has 6 Se at 2.53 to 2.56 Å.", "No site between the atoms was calculated. Each cell was relaxed again after the Ir had been pushed 0.3 Å off its place, so that no symmetry could hold it. That gained no more than 0.02 eV. A lower form may still have been missed. Zero-point motion and the entropy of vibrations are left out."]}, "run_times": {"this_property": ["Choice of a supercell: 3 s on 16 vCPUs (AMD EPYC).", "r²SCAN+rVV10 single point (7 atoms, 840 k-points): 48 s on 16 vCPUs (AMD EPYC).", "r²SCAN+rVV10 single point, 10 runs: from 34 s (7 atoms, 840 k-points) to 4.7 min (49 atoms, 120 k-points) on 16 vCPUs (AMD EPYC), summing to 23 min.", "r²SCAN+rVV10 relaxation in a fixed cell, 12 runs (49 atoms, 18 k-points): from 57 s (5 steps) to 2.6 min (7 steps) on 16 vCPUs (AMD EPYC), summing to 23 min.", "Together these used 12 vCPU-hours.", "Its runs, timed or not, include those on the perfect crystal, but not any shared ones behind its elements' energies and its competing phases."]}}